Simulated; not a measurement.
{"formula": "Hg(ClO4)2·6H2O", "space_group": "P-3m1", "property": "effective masses", "method": {"name": "r²SCAN+rVV10 without spin–orbit coupling or phonons, as the bare bands' conductivity masses, averaged over each edge's carriers at 300 K", "program": "The DFT code and BoltzTraP2 26.3.1"}, "notes": ["A carrier's mass is the harmonic mean over directions.", "The distance to the next band is the least at one k-point, among the states within 0.1 eV of the edge.", "Spin–orbit coupling on its heavy atoms can change the masses markedly.", "Values are capped at 50 mₑ. A heavier mass is only rough, and the interpolation's noise can make it far too light.", "The remaining notes are on the crystal's structure and ground state.", "In a crystal of molecules, the gap in r²SCAN+rVV10 was typically 35 to 45% narrower than by G₀W₀ in our tests.", "With spin–orbit coupling a gap in r²SCAN+rVV10 is usually too narrow, so it needn't be nearer the real one than the gap without."], "caution": "Some of these results are doubtful; see the notes after them.", "values": {"electron_mass_mₑ": 0.89, "electron_masses_by_direction_mₑ": {"in the ab plane": 0.89, "along c": 0.88}, "electron_density_of_states_mass_mₑ": 0.85, "effective_density_of_conduction_states_at_300_K_per_cm3": 2e+19, "conduction_bottom_at": "Γ", "distance_to_the_next_conduction_band_eV": 2.51, "hole_mass_mₑ": 17, "hole_masses_by_direction_mₑ": {"in the ab plane": "over 50", "along c": 6.9}, "hole_density_of_states_mass_mₑ": 20, "effective_density_of_valence_states_at_300_K_per_cm3": 2.2e+21, "valence_top_at": "Γ", "distance_to_the_next_valence_band_eV": 0.0}, "structure": {"cell": {"a": 7.924, "c": 5.12}, "sites": [["Hg", "1a", 0, 0, 0], ["H", "12j", 0.0808, 0.3578, 0.2647], ["Cl", "2d", "1/3", "2/3", 0.8159], ["O", "2d", "1/3", "2/3", 0.0985], ["O", "6i", 0.1371, 0.8629, 0.2749], ["O", "6i", 0.4329, 0.5671, 0.7206]], "relaxed_in": "r²SCAN+rVV10", "starting_structure": "a calculated one from the Materials Project"}, "ground_state": {"method": "r²SCAN+rVV10", "program": "dft", "energy_above_hull_meV_per_atom": 79, "magnetic_order": "none"}, "notes_on_the_results": {"notes": ["Holes, whose edge lies at Γ: 70 mₑ in the ab plane and 6.86 along c, with a harmonic mean of 17.2. Their density-of-states mass, with all bands and valleys, is 20.0 mₑ. Two bands meet at the edge, to within 5 meV."], "on_the_method": {"known_error": "We have no test on crystals of molecules or on bands as narrow as its holes', whose masses depend strongly on the functional, and whose real carriers often hop as small polarons."}}, "run_times": {"this_property": ["r²SCAN+rVV10 single point with band energies, 5 runs (29 atoms, 36 k-points): from 7 s (bands at 31 k-points) to 26 s (bands at 320 k-points) on 16 vCPUs (AMD EPYC), summing to 62 s.", "BoltzTraP2, band interpolation and Boltzmann transport (29 atoms, 7 bands, 110 irreducible k-points): 4 s on 4 vCPUs (AMD EPYC).", "Together these used 17 vCPU-minutes."]}}